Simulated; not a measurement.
{"series": "Knocking F, kicked with any ligands of its own, off bare Si(100), with buckled dimers (p(2×2)), along the normal, after a modification (2 in the cell, or 1.7 per nm²)", "what_changes": "the modifier, and with it the site", "about": "These values are gathered from the members' own records, and the series may have further members that aren't given here. A pair of members is compared in the methods that have both. The methods disagree on it if two put it in opposite orders, each by more than any stated margin, and it's otherwise too close to tell if one is within that margin. Signs are counted likewise. A percentage is null where the mean size is within the margin. Agreement between methods doesn't show that they're right.", "quantities": [{"quantity": "the least kick that takes it off, in eV", "methods_and_checks": ["Molecular dynamics in r²SCAN in VASP, on few k-points, with each threshold found to within 3%. Where surfaces are compared, each has one site, chosen for its few bonds to the host, and beside a foreign atom if any is. It needn't be the easiest site. A group's atoms all get the same velocity, and the threshold for a recoil of just one of them could be quite different. A sample was searched again in other functionals. Three thresholds in r²SCAN were checked against electron-beam damage. A threshold's largest part is the energy to free an atom, which was checked by 24 elements' cohesive energies, without zero-point or spin–orbit terms. In r²SCAN those are a mean of 0.36 eV (6%) off, and the differences between elements 0.51 eV (25%), of which 94% have the right sign. The three thresholds meet the marks that were set beforehand, but those differences miss theirs, of 20%, so a comparison between elemental solids is rough."], "members": [{"member": "added F: F from atom 72, with 1 bond to Si", "r²SCAN": 6.68}, {"member": "added HF: F from atom 73, with 1 bond to Si", "r²SCAN": 6.71}]}, {"quantity": "the frozen removal energy, in eV", "methods_and_checks": ["In VASP, on few k-points. The energy to take the kicked atoms far away with every atom frozen, theirs and the slab's, as single points on the r²SCAN structure. The slab and the free atoms are each neutral, and each the lowest that a few starting spins led to. The other methods start from r²SCAN's electronic states, and only rVV10 has long-range dispersion. Nothing relaxes, so it's more than a desorption energy. It can't be measured."], "members": [{"member": "added F: F from atom 72, with 1 bond to Si", "r²SCAN": 5.74, "r²SCAN+rVV10": 5.78, "PBEsol": 6.08, "RPBE": 5.51, "HSE06": 5.64}, {"member": "added HF: F from atom 73, with 1 bond to Si", "r²SCAN": 5.8, "r²SCAN+rVV10": 5.83, "PBEsol": 6.16, "RPBE": 5.58, "HSE06": 5.7}], "agreement": {"margin": 0.1, "all methods": {"on_each_member's_sign": {"agree": 2, "disagree": 0}, "on_each_pair's_order": {"agree": 0, "disagree": 0, "too_close_to_tell": 1}}, "r²SCAN+rVV10 against r²SCAN": {"on_each_member's_sign": {"agree": 2, "disagree": 0}, "on_each_pair's_order": {"agree": 0, "disagree": 0, "too_close_to_tell": 1}, "mean_difference": 0.035, "mean_absolute_difference_as_percent_of_the_mean_size": 0.6, "mean_absolute_difference_in_changes_between_members_as_percent_of_their_mean_size": null}, "PBEsol against r²SCAN": {"on_each_member's_sign": {"agree": 2, "disagree": 0}, "on_each_pair's_order": {"agree": 0, "disagree": 0, "too_close_to_tell": 1}, "mean_difference": 0.35, "mean_absolute_difference_as_percent_of_the_mean_size": 6.1, "mean_absolute_difference_in_changes_between_members_as_percent_of_their_mean_size": null}, "RPBE against r²SCAN": {"on_each_member's_sign": {"agree": 2, "disagree": 0}, "on_each_pair's_order": {"agree": 0, "disagree": 0, "too_close_to_tell": 1}, "mean_difference": -0.225, "mean_absolute_difference_as_percent_of_the_mean_size": 3.9, "mean_absolute_difference_in_changes_between_members_as_percent_of_their_mean_size": null}, "HSE06 against r²SCAN": {"on_each_member's_sign": {"agree": 2, "disagree": 0}, "on_each_pair's_order": {"agree": 0, "disagree": 0, "too_close_to_tell": 1}, "mean_difference": -0.1, "mean_absolute_difference_as_percent_of_the_mean_size": 1.7, "mean_absolute_difference_in_changes_between_members_as_percent_of_their_mean_size": null}}}]}